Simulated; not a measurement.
{"material": "amorphous Hf₀.₉Si₀.₁O₂ on monolayer WSe₂", "family": "amorphous insulators on monolayer channels", "design": {"channel": "WSe2", "host": "Hf", "guest": "Si", "share": 0.1, "nitrogen": 0}, "what": "one periodic stack of amorphous Hf₀.₉Si₀.₁O₂ and monolayer WSe₂, with two interfaces", "formula": "Hf36W12H8O84Se24Si4", "method": "A stack is periodic, with one perfect trigonal prismatic sheet of 12 formula units between the two faces of a film of the insulator. The film was melted and quenched alone by the learned potential PET-MAD, with every mass set to 25 u, and four hydrogens on each face, which extra anions balance (two H₂O in an oxide). Restraints kept it within 21 Å, the anions apart, and each hydrogen on an anion near its face. That potential, with D3's dispersion, laid the sheet on the film and set the stack's height. Then r²SCAN+rVV10 relaxed its atoms for up to about eight steps at Γ, and r²SCAN at one other k-point lined up the sheet and the film's middle by the potentials at their atoms. The insulator's edges are medians over 6 cells of the glass alone, which PET-MAD quenched and r²SCAN relaxed. They are from PBE0 with 1/ε∞ of exact exchange, in one snapshot of PET-MAD's zero-point and 300 K vibrations. The sheet is cut from the 2H crystal, as r²SCAN+rVV10 relaxes that. Its edges are the free sheet's in HSE06, each moved as spin–orbit coupling moves r²SCAN's. The code is our DFT code, but for the crystal, the spin–orbit shifts and the glass's ε∞, which are VASP's.", "check_against_measurements": {"summary": "This method failed its check, against 20 barriers for holes by photoemission on MoS₂ and WS₂ of one or more layers. A change of insulator was 1.31 eV off (root mean square), where 0.5 was allowed and predicting no change gives 1.28. The values were 1.0 eV off, and the worst, one each of TiO₂ and ZnO, 2.5 eV. Three changes of channel on silica were 0.95 eV off, against 0.57. Six conduction edges by internal photoemission were from 0.4 eV too low to 1.4 eV too high. These figures are from before hydrogen was tethered to the anions in the melt. The channel's gap, which the barrier for electrons subtracts, is unchecked, as are the density, the permittivity and the bonds.", "properties": {}}, "caveats": ["The barriers rest on the dipoles of the film's faces, which the potential and the assumed amount of hydrogen set, and the standard errors leave that out. The potential feels no long-range field, and nothing keeps a film unpolarised. So a stack's barriers are for the film's middle, between faces whose own can differ by 2 eV. An insulator that is grown on a sheet may meet it quite differently, and its screening of the sheet's gap isn't included.", "A stack has a gap if r²SCAN gives it over 0.3 eV at its one k-point. The others are averaged in, and the mean is unsound if they are the majority.", "By our own rule, a cell is partly crystallised if its cations' strongest Bragg peak is over half a perfect crystal's. Glassy ones have 0.15 to 0.4 of it, and some lie between.", "The hybrid's gaps of these glasses can miss those of real films by about 2 eV either way. Silica's is 9.9 eV against a measured 8.9 (Afanas'ev and Stesmans, 2000).", "The quick quench leaves defects in some films, such as molecules of water, or silicon with under four anions."], "this_stack": {"electron_barrier_ev": 1.639, "hole_barrier_ev": 3.079, "r2scan_gap_at_one_k_point_ev": 2.299}, "mean_of_all_stacks": {"electron_barrier_ev": 1.733, "hole_barrier_ev": 2.984, "percent_with_a_gap": 100.0}, "partly_crystallised": false, "strongest_bragg_peak_of_the_cations": 0.242, "closest_pair_across_without_hydrogen": {"atoms": "Se–O", "angstrom": 2.99}, "hydrogens_on_no_anion": 0, "quench_ps": 14.4, "structure_from_learned_potential": {"lattice_angstrom": [[11.424, 0.0, 0.0], [-5.712, 9.894, 0.0], [0.0, 0.0, 25.663]], "sites_fractional": [["W", 0.1647, 0.6785, 0.0677], ["Se", 0.832, 0.3454, 0.0029], ["Se", 0.8318, 0.3459, 0.1326], ["W", 0.3314, 0.0117, 0.068], ["Se", 0.9985, 0.6785, 0.0025], ["Se", 0.9982, 0.6791, 0.1324], ["W", 0.164, 0.1774, 0.0687], ["Se", 0.8323, 0.8455, 0.0026], ["Se", 0.8338, 0.8465, 0.1319], ["W", 0.3295, 0.51, 0.0683], ["Se", 0.9994, 0.1789, 0.0031], ["Se", 0.9977, 0.1786, 0.1331], ["W", 0.4984, 0.8478, 0.0681], ["Se", 0.1653, 0.5114, 0.0029], ["Se", 0.1644, 0.5121, 0.1329], ["W", 0.4985, 0.345, 0.0682], ["Se", 0.166, 0.0129, 0.0029], ["Se", 0.1648, 0.0108, 0.133], ["W", 0.6674, 0.6795, 0.0679], ["Se", 0.3304, 0.3429, 0.0044], ["Se", 0.3318, 0.3449, 0.1332], ["W", 0.8325, 0.0124, 0.0677], ["Se", 0.4986, 0.6801, 0.0049], ["Se", 0.4975, 0.6789, 0.1316], ["W", 0.6657, 0.1789, 0.0679], ["Se", 0.3319, 0.8458, 0.003], ["Se", 0.3309, 0.8451, 0.1328], ["W", 0.832, 0.5123, 0.0677], ["Se", 0.4986, 0.1787, 0.0033], ["Se", 0.4986, 0.1783, 0.1328], ["W", 0.9992, 0.8458, 0.0673], ["Se", 0.6645, 0.5115, 0.0031], ["Se", 0.6656, 0.5125, 0.1327], ["W", 0.9985, 0.3453, 0.068], ["Se", 0.6654, 0.0125, 0.003], ["Se", 0.6659, 0.0125, 0.1328], ["O", 0.2378, 0.6292, 0.7019], ["O", 0.7719, 0.2945, 0.7505], ["O", 0.2685, 0.8526, 0.78], ["O", 0.5836, 0.9912, 0.3872], ["O", 0.5882, 0.2173, 0.3286], ["O", 0.6048, 0.4639, 0.3077], ["O", 0.3004, 0.3523, 0.7907], ["Hf", 0.433, 0.9783, 0.7235], ["Hf", 0.8336, 0.6873, 0.7748], ["O", 0.225, 0.8912, 0.8811], ["O", 0.8915, 0.233, 0.6105], ["O", 0.063, 0.6335, 0.5822], ["O", 0.0999, 0.7371, 0.6745], ["O", 0.6669, 0.0184, 0.483], ["Hf", 0.5392, 0.4913, 0.6736], ["O", 0.5594, 0.5336, 0.5072], ["Hf", 0.8548, 0.9413, 0.6952], ["Hf", 0.0518, 0.2243, 0.6464], ["O", 0.0883, 0.8395, 0.4914], ["O", 0.8399, 0.7831, 0.5205], ["O", 0.0053, 0.5094, 0.4909], ["Hf", 0.9486, 0.6804, 0.5305], ["O", 0.7727, 0.4541, 0.3773], ["O", 0.7569, 0.2337, 0.4207], ["Hf", 0.4794, 0.7727, 0.3678], ["O", 0.2565, 0.3289, 0.3264], ["O", 0.2366, 0.4464, 0.5015], ["O", 0.5436, 0.7746, 0.4461], ["O", 0.6278, 0.7894, 0.5405], ["Hf", 0.4403, 0.0253, 0.3433], ["Hf", 0.7741, 0.2333, 0.6811], ["Hf", 0.7486, 0.7775, 0.5928], ["O", 0.5807, 0.1003, 0.6723], ["Hf", 0.8801, 0.616, 0.6628], ["Hf", 0.1157, 0.2366, 0.3788], ["Hf", 0.9976, 0.9624, 0.4761], ["O", 0.1239, 0.5214, 0.79], ["O", 0.6869, 0.7135, 0.2302], ["O", 0.3575, 0.0527, 0.419], ["Hf", 0.5924, 0.4109, 0.5557], ["O", 0.8741, 0.1306, 0.6991], ["Hf", 0.305, 0.4798, 0.5706], ["Hf", 0.1741, 0.5221, 0.4491], ["O", 0.3422, 0.8908, 0.6443], ["O", 0.942, 0.8171, 0.7053], ["O", 0.864, 0.4289, 0.6464], ["Hf", 0.5755, 0.7404, 0.7513], ["Si", 0.2455, 0.162, 0.5574], ["O", 0.1812, 0.2463, 0.5853], ["O", 0.5277, 0.8805, 0.7441], ["O", 0.3341, 0.8285, 0.378], ["O", 0.6435, 0.631, 0.8036], ["O", 0.6194, 0.608, 0.3942], ["O", 0.8396, 0.0597, 0.4036], ["O", 0.189, 0.0978, 0.5002], ["O", 0.5938, 0.9871, 0.578], ["Hf", 0.7893, 0.0824, 0.5494], ["Si", 0.1841, 0.8999, 0.821], ["O", 0.1578, 0.3422, 0.7001], ["O", 0.8541, 0.8176, 0.4235], ["O", 0.7834, 0.8564, 0.7653], ["O", 0.7861, 0.511, 0.8269], ["O", 0.4436, 0.5736, 0.7081], ["O", 0.8623, 0.7593, 0.3263], ["O", 0.506, 0.3346, 0.8189], ["Hf", 0.4134, 0.4601, 0.369], ["O", 0.3641, 0.6822, 0.5769], ["Hf", 0.2412, 0.8511, 0.4424], ["O", 0.1369, 0.4556, 0.6074], ["Hf", 0.2551, 0.4867, 0.7521], ["O", 0.473, 0.8905, 0.2976], ["Hf", 0.6623, 0.6949, 0.4662], ["O", 0.803, 0.4743, 0.5484], ["Hf", 0.875, 0.9378, 0.3584], ["O", 0.2098, 0.0481, 0.8104], ["O", 0.4456, 0.315, 0.7042], ["O", 0.0717, 0.7225, 0.4009], ["O", 0.3355, 0.5758, 0.3987], ["Hf", 0.2262, 0.6848, 0.6287], ["O", 0.6976, 0.2264, 0.8704], ["O", 0.393, 0.9585, 0.5222], ["Si", 0.7146, 0.0778, 0.4231], ["O", 0.8272, 0.5911, 0.4636], ["O", 0.9227, 0.5836, 0.7386], ["O", 0.0615, 0.0439, 0.4043], ["Hf", 0.6637, 0.2991, 0.8085], ["O", 0.6819, 0.8437, 0.3371], ["Hf", 0.1163, 0.6658, 0.753], ["O", 0.8424, 0.9739, 0.6105], ["Si", 0.6234, 0.3643, 0.3486], ["O", 0.2508, 0.0518, 0.5968], ["O", 0.7016, 0.5713, 0.615], ["O", 0.2917, 0.7261, 0.4763], ["O", 0.3914, 0.272, 0.534], ["Hf", 0.1346, 0.9327, 0.6602], ["Hf", 0.6592, 0.6641, 0.3033], ["Hf", 0.882, 0.6594, 0.3901], ["O", 0.6775, 0.7757, 0.6708], ["O", 0.0309, 0.7731, 0.8077], ["O", 0.4149, 0.6224, 0.8022], ["Hf", 0.4622, 0.05, 0.5929], ["O", 0.596, 0.3149, 0.4838], ["O", 0.5634, 0.2476, 0.5957], ["O", 0.2871, 0.3085, 0.4255], ["O", 0.8276, 0.2676, 0.5224], ["Hf", 0.4866, 0.8414, 0.514], ["O", 0.9919, 0.1086, 0.3135], ["O", 0.4544, 0.5003, 0.9072], ["O", 0.0592, 0.0593, 0.6709], ["O", 0.7175, 0.5723, 0.7133], ["Hf", 0.3956, 0.2265, 0.4543], ["Hf", 0.7925, 0.3845, 0.4661], ["Hf", 0.4686, 0.4889, 0.8329], ["O", 0.493, 0.1331, 0.7739], ["O", 0.4678, 0.6202, 0.3159], ["O", 0.4503, 0.4557, 0.6034], ["O", 0.0628, 0.3629, 0.4053], ["Hf", 0.352, 0.2036, 0.7668], ["O", 0.5006, 0.3349, 0.39], ["O", 0.9439, 0.7739, 0.6052], ["O", 0.2996, 0.0359, 0.3036], ["Hf", 0.9464, 0.4193, 0.573], ["O", 0.2801, 0.0355, 0.7103], ["O", 0.9281, 0.0641, 0.5115], ["H", 0.2933, 0.1148, 0.296], ["H", 0.6177, 0.706, 0.2068], ["H", 0.5526, 0.9237, 0.2763], ["H", 0.0428, 0.1279, 0.2818], ["H", 0.7168, 0.1584, 0.8822], ["H", 0.8722, 0.5249, 0.839], ["H", 0.2234, 0.8099, 0.8917], ["H", 0.4543, 0.5713, 0.9274]]}, "structure_after_r2scan": {"lattice_angstrom": [[11.424, 0.0, 0.0], [-5.712, 9.894, 0.0], [0.0, 0.0, 25.663]], "sites_fractional": [["W", 0.1555, 0.6909, 0.0678], ["Se", 0.8219, 0.358, 0.0025], ["Se", 0.8214, 0.3578, 0.1329], ["W", 0.3215, 0.0245, 0.0677], ["Se", 0.9888, 0.6908, 0.0025], ["Se", 0.9884, 0.6913, 0.1326], ["W", 0.1545, 0.19, 0.0684], ["Se", 0.8221, 0.8577, 0.0022], ["Se", 0.8236, 0.8592, 0.1321], ["W", 0.3198, 0.5222, 0.0681], ["Se", 0.9889, 0.1914, 0.0028], ["Se", 0.9872, 0.1905, 0.1329], ["W", 0.4883, 0.8599, 0.0678], ["Se", 0.155, 0.524, 0.0026], ["Se", 0.1544, 0.524, 0.1332], ["W", 0.4882, 0.3577, 0.0677], ["Se", 0.1555, 0.0252, 0.0024], ["Se", 0.1548, 0.0234, 0.1331], ["W", 0.6567, 0.691, 0.0677], ["Se", 0.3194, 0.355, 0.0034], ["Se", 0.3216, 0.357, 0.1334], ["W", 0.8214, 0.0243, 0.0673], ["Se", 0.488, 0.6919, 0.0042], ["Se", 0.4876, 0.6913, 0.1318], ["W", 0.6551, 0.1914, 0.0676], ["Se", 0.3215, 0.858, 0.0028], ["Se", 0.3215, 0.8583, 0.1331], ["W", 0.8216, 0.5242, 0.0677], ["Se", 0.4882, 0.1913, 0.0024], ["Se", 0.4884, 0.1911, 0.1328], ["W", 0.9891, 0.8583, 0.0673], ["Se", 0.6554, 0.5239, 0.0025], ["Se", 0.6552, 0.5239, 0.1328], ["W", 0.9882, 0.3581, 0.0679], ["Se", 0.6549, 0.0251, 0.0023], ["Se", 0.6555, 0.0251, 0.1328], ["O", 0.2408, 0.6242, 0.7014], ["O", 0.7714, 0.2911, 0.7497], ["O", 0.2721, 0.8498, 0.779], ["O", 0.5869, 0.9878, 0.3875], ["O", 0.5899, 0.2139, 0.3293], ["O", 0.6066, 0.4611, 0.3082], ["O", 0.3041, 0.349, 0.7906], ["Hf", 0.4364, 0.9756, 0.7229], ["Hf", 0.836, 0.6825, 0.7739], ["O", 0.2294, 0.8916, 0.8797], ["O", 0.8947, 0.2293, 0.61], ["O", 0.0653, 0.6294, 0.5828], ["O", 0.1046, 0.7344, 0.6745], ["O", 0.671, 0.0151, 0.4833], ["Hf", 0.5425, 0.4883, 0.6736], ["O", 0.5611, 0.5281, 0.5065], ["Hf", 0.8574, 0.9377, 0.6954], ["Hf", 0.0541, 0.2204, 0.6466], ["O", 0.0926, 0.8374, 0.4926], ["O", 0.8428, 0.7776, 0.5207], ["O", 0.008, 0.5085, 0.4913], ["Hf", 0.9526, 0.6759, 0.53], ["O", 0.7754, 0.4509, 0.3774], ["O", 0.7594, 0.2301, 0.4207], ["Hf", 0.4826, 0.7698, 0.3685], ["O", 0.2571, 0.3288, 0.3276], ["O", 0.2374, 0.4428, 0.5018], ["O", 0.5473, 0.7715, 0.4467], ["O", 0.6318, 0.7849, 0.5407], ["Hf", 0.443, 0.0219, 0.3444], ["Hf", 0.777, 0.2305, 0.6809], ["Hf", 0.7526, 0.7737, 0.5928], ["O", 0.5839, 0.098, 0.6719], ["Hf", 0.8847, 0.6127, 0.6622], ["Hf", 0.1176, 0.2331, 0.3798], ["Hf", 0.0008, 0.9577, 0.4763], ["O", 0.1273, 0.5182, 0.7899], ["O", 0.679, 0.709, 0.2302], ["O", 0.3618, 0.0512, 0.4195], ["Hf", 0.5962, 0.4079, 0.5558], ["O", 0.8761, 0.1268, 0.6988], ["Hf", 0.3069, 0.4747, 0.5706], ["Hf", 0.1769, 0.5202, 0.4493], ["O", 0.3469, 0.8866, 0.6438], ["O", 0.9449, 0.8133, 0.7047], ["O", 0.8659, 0.4245, 0.6461], ["Hf", 0.5784, 0.7364, 0.7511], ["Si", 0.2488, 0.1589, 0.5574], ["O", 0.1841, 0.2425, 0.5855], ["O", 0.5292, 0.8758, 0.7433], ["O", 0.3377, 0.8257, 0.38], ["O", 0.6454, 0.6246, 0.8019], ["O", 0.6221, 0.6056, 0.3944], ["O", 0.8431, 0.0556, 0.4044], ["O", 0.192, 0.0949, 0.5002], ["O", 0.5968, 0.9823, 0.5779], ["Hf", 0.7925, 0.0792, 0.5496], ["Si", 0.1868, 0.8968, 0.8196], ["O", 0.1605, 0.3382, 0.7], ["O", 0.8576, 0.8132, 0.4236], ["O", 0.7861, 0.8522, 0.7652], ["O", 0.789, 0.5069, 0.8259], ["O", 0.446, 0.5689, 0.7078], ["O", 0.864, 0.7553, 0.3266], ["O", 0.5099, 0.3322, 0.8183], ["Hf", 0.4152, 0.4569, 0.3695], ["O", 0.3671, 0.6776, 0.5767], ["Hf", 0.2473, 0.8505, 0.4441], ["O", 0.1399, 0.4516, 0.6077], ["Hf", 0.2583, 0.4827, 0.7524], ["O", 0.4731, 0.885, 0.2987], ["Hf", 0.6662, 0.6905, 0.4662], ["O", 0.8063, 0.4711, 0.5484], ["Hf", 0.8773, 0.9334, 0.3583], ["O", 0.2114, 0.0447, 0.8087], ["O", 0.45, 0.3119, 0.7038], ["O", 0.0752, 0.7191, 0.4029], ["O", 0.3391, 0.5736, 0.4], ["Hf", 0.2297, 0.6809, 0.6287], ["O", 0.6983, 0.2214, 0.8705], ["O", 0.3968, 0.9555, 0.5216], ["Si", 0.718, 0.0744, 0.4233], ["O", 0.8294, 0.5878, 0.4633], ["O", 0.9266, 0.5797, 0.7376], ["O", 0.0636, 0.0402, 0.405], ["Hf", 0.6654, 0.2939, 0.8091], ["O", 0.6846, 0.8403, 0.3376], ["Hf", 0.1198, 0.6621, 0.7526], ["O", 0.8434, 0.9691, 0.6111], ["Si", 0.6257, 0.3613, 0.349], ["O", 0.2536, 0.0483, 0.5966], ["O", 0.7052, 0.5686, 0.6145], ["O", 0.2945, 0.7223, 0.4774], ["O", 0.3946, 0.2693, 0.5344], ["Hf", 0.1367, 0.9295, 0.6602], ["Hf", 0.6607, 0.6611, 0.303], ["Hf", 0.8864, 0.6565, 0.3901], ["O", 0.68, 0.77, 0.6711], ["O", 0.0344, 0.7692, 0.8063], ["O", 0.4184, 0.6186, 0.8015], ["Hf", 0.4659, 0.0457, 0.5927], ["O", 0.5994, 0.3115, 0.484], ["O", 0.5675, 0.2439, 0.595], ["O", 0.289, 0.305, 0.4262], ["O", 0.8321, 0.2649, 0.5221], ["Hf", 0.4903, 0.8358, 0.5144], ["O", 0.9954, 0.1045, 0.3143], ["O", 0.4631, 0.5062, 0.9072], ["O", 0.0617, 0.0559, 0.6709], ["O", 0.7216, 0.5681, 0.7124], ["Hf", 0.399, 0.2243, 0.4545], ["Hf", 0.7948, 0.3806, 0.466], ["Hf", 0.4724, 0.4866, 0.8332], ["O", 0.496, 0.1298, 0.7735], ["O", 0.4702, 0.6165, 0.3172], ["O", 0.4538, 0.4529, 0.6036], ["O", 0.0654, 0.3605, 0.406], ["Hf", 0.3565, 0.2015, 0.7667], ["O", 0.5035, 0.3326, 0.3906], ["O", 0.9488, 0.772, 0.605], ["O", 0.3014, 0.0293, 0.3049], ["Hf", 0.9497, 0.4158, 0.5728], ["O", 0.2835, 0.0326, 0.7096], ["O", 0.9307, 0.0581, 0.5125], ["H", 0.2853, 0.0977, 0.2909], ["H", 0.6124, 0.7058, 0.2064], ["H", 0.5493, 0.9155, 0.2756], ["H", 0.0366, 0.1295, 0.2805], ["H", 0.7179, 0.1603, 0.8887], ["H", 0.8736, 0.5215, 0.8402], ["H", 0.2342, 0.8142, 0.8913], ["H", 0.4666, 0.5785, 0.9278]]}, "definitions": "The barrier for holes is the channel's valence edge less the insulator's, and that for electrons is the insulator's conduction edge less the channel's. By our own rule, the glass's valence edge passes over one filled level for every 20 anions, which in oxides usually puts it 0.2 to 0.7 eV under the highest, and with nitrogen can put it further. Its conduction edge passes over up to as many empty levels that are spread over fewer than ten atoms.", "run_times": ["r²SCAN and HSE06 on the channel in our DFT code, 2 runs (3 to 12 atoms): 24 to 45 s each on 16 vCPUs (AMD EPYC, Intel Xeon).", "melt, quench and vibrations of the glass with PET-MAD, 6 runs (99 atoms): 1,576 to 2,757 s each on 4 vCPUs (AMD EPYC).", "r²SCAN relaxation of the glass in our DFT code, 6 runs (99 atoms): 158 to 299 s each on 16 vCPUs (AMD EPYC, Intel Xeon).", "levels of the glass in our DFT code, once with HSE06 and twice with dielectric-dependent PBE0, 6 runs (99 atoms): 419 to 753 s each on 16 vCPUs (AMD EPYC, Intel Xeon).", "melt and quench of the film with PET-MAD, 16 runs (132 atoms): 830 to 1,833 s each on 4 vCPUs (AMD EPYC, Intel Xeon).", "relaxation of the sheet on the film with PET-MAD and D3, 16 runs (168 atoms): 453 to 750 s each on 4 vCPUs (AMD EPYC).", "r²SCAN+rVV10 relaxation of the stack in our DFT code, 16 runs (168 atoms): 106 to 596 s each on 16 vCPUs (AMD EPYC, Intel Xeon)."]}